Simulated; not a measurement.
{"formula": "Ru6Al5Si", "space_group": "Cmmm", "property": "Bader charges", "method": {"name": "r²SCAN, with Bader's analysis of the density", "program": "our DFT code", "known_error": "In our tests on over 100 crystals, our DFT code's and VASP's mean charges of an element differed by 0.01 e in the median, and by about 0.3 e at most, in perchlorates, where our DFT code's match a calculation with all the electrons."}, "notes": ["Sites are numbered by element in the order of the structure's list, and are given only where an element's atoms differ by 0.05 e or more.", "A Bader charge is not an oxidation state: in a salt it's usually smaller, and in an alloy it also counts how the atoms share the space.", "Our own script averages the atoms' charges, and gives any maximum of the density on a bond between two like atoms of a non-metal or metalloid to those atoms.", "Electrons between the atoms, as in an electride, count as an atom's unless the density has a maximum there."], "values": {"mean_charges_e": {"Ru": -1.85, "Al": 2.1, "Si": 0.59}, "charges_of_unlike_sites_e": {"Ru1": -1.61, "Ru2": -1.96, "Al1": 2.1, "Al2": 2.07, "Al3": 2.12}, "mean_basin_volumes_Å3": {"Ru": 20.4, "Al": 4.8, "Si": 10.6}}, "structure": {"cell": {"a": 4.194, "b": 12.587, "c": 5.936}, "sites": [["Ru", "4k", 0, 0, 0.2592], ["Ru", "8n", 0, 0.3369, 0.2526], ["Al", "2b", 0.5, 0, 0], ["Al", "4i", 0, 0.1666, 0], ["Al", "4j", 0, 0.1706, 0.5], ["Si", "2c", 0.5, 0, 0.5]], "relaxed_in": "r²SCAN", "starting_structure": "a calculated one from the Alexandria database"}, "ground_state": {"method": "r²SCAN", "program": "our DFT code", "energy_above_hull_meV_per_atom": 0, "magnetic_order": "none"}, "run_times": {"this_property": ["Our DFT code, r²SCAN single point with Bader charges (12 atoms, 540 k-points): 47 s on 4 vCPUs (AMD EPYC)."]}}